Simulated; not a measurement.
{"formula": "BaPd6Sn4", "space_group": "P-6m2", "property": "electric field gradients and quadrupole couplings", "method": {"name": "r²SCAN", "program": "our DFT code", "known_error": "In our tests on 74 crystals, 83 quadrupole couplings of various elements lay typically 10% from the measured ones, and within 25% four times in five, though small ones can be far off."}, "notes": ["The gradients are for atoms at rest. Vzz is the tensor's principal value of largest size. A coupling is the size of eQVzz/h, for the isotope's tabulated quadrupole moment Q (Stone, IAEA, INDC(NDS)-0833, 2021). A site's number counts its element's sites in the structure's order.", "Spin–orbit coupling is left out, which can move the gradients at and beside Sn. In our tests it moved some heavy elements' by next to nothing, and Bi's in Bi₂Se₃ by over half."], "caution": "Some of these results are doubtful; see the notes after them.", "structure": {"cell": {"a": 7.642, "c": 4.381}, "sites": [["Ba", "1a", 0, 0, 0], ["Pd", "3j", 0.5382, 0.4618, 0], ["Pd", "3k", 0.2075, 0.7925, 0.5], ["Sn", "1c", "1/3", "2/3", 0], ["Sn", "3k", 0.8019, 0.1981, 0.5]], "relaxed_in": "r²SCAN", "starting_structure": "a calculated one from the Alexandria database"}, "values": {"sites": {"Ba": {"Vzz_1e21_V_per_m2": -1.72, "asymmetry": 0.0, "Vzz_axis": "along c", "isotope": "137Ba", "quadrupole_coupling_size_MHz": 9.82, "highest_NQR_line_MHz": 4.91}, "Pd1": {"Vzz_1e21_V_per_m2": 0.46, "asymmetry": 0.12, "isotope": "105Pd", "quadrupole_coupling_size_MHz": 7.42, "highest_NQR_line_MHz": 2.22}, "Pd2": {"Vzz_1e21_V_per_m2": 3.18, "asymmetry": 0.81, "isotope": "105Pd", "quadrupole_coupling_size_MHz": 50.7, "highest_NQR_line_MHz": 13.8}, "Sn1": {"Vzz_1e21_V_per_m2": -3.13, "asymmetry": 0.0}, "Sn2": {"Vzz_1e21_V_per_m2": 7.73, "asymmetry": 0.5}}}, "ground_state": {"method": "r²SCAN", "program": "our DFT code", "energy_above_hull_meV_per_atom": 27, "magnetic_order": "none"}, "notes_on_the_results": {"notes": ["At Ba, a coarser mesh of k-points changes the gradient by 6%.", "The gradient at Pd1 and Pd2 is what is left of large parts that cancel. In our repeats of gradients over 0.3 × 10²¹ V/m² that passed our other checks, our DFT code's and VASP's sizes differed by over a quarter at 3 of 36 sites of Pd and 12 of 55 of Pt.", "At Pd1, Pd2, Sn1 and Sn2, a coarser mesh of k-points may change the gradient by up to a quarter, or by 0.04 × 10²¹ V/m² where it is small.", "Where the asymmetry is near 1, Vzz's sign and axis say little."]}, "run_times": {"this_property": ["Our DFT code, r²SCAN single point with electric field gradients (11 atoms, 1,215 k-points): 21 s on 16 vCPUs (AMD EPYC).", "Our DFT code, r²SCAN single point with electric field gradients (11 atoms, 539 k-points): 38 s on 4 vCPUs (AMD EPYC).", "Together these used 8.1 vCPU-minutes."]}}